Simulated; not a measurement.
{"formula": "KBaCrS4", "space_group": "P2_1/m", "property": "electric field gradients and quadrupole couplings", "method": {"name": "r²SCAN+rVV10", "program": "dft", "known_error": "In our tests on 74 crystals, none a known magnet or with a U, 83 quadrupole couplings lay typically 10% from the measured ones, but small ones can be far off, and in four salts with nearly degenerate d orbitals Fe's Mössbauer splittings were mostly 1.6 to 3 times too large."}, "notes": ["The gradients are for atoms at rest. Vzz is the tensor's principal value of largest size. A coupling is the size of eQVzz/h, for the isotope's tabulated quadrupole moment Q (Stone, IAEA, INDC(NDS)-0833, 2021). A site's number counts its element's sites in the structure's order.", "The gradients are those of the magnetic state, whose order, uneven filling of the orbitals or slight distortion can give a site a gradient or an asymmetry that the structure's symmetry forbids. Where it makes a site's atoms differ, the largest is given. An NQR line leaves out the hyperfine field of that order, which would split it.", "The remaining notes are on the crystal's structure and ground state.", "Without a U, r²SCAN+rVV10 can turn an insulating sulfide or selenide with moments into a metal, as r²SCAN did GaV₄S₈ in our tests, though most such metals had no gap in HSE06 either.", "r²SCAN+rVV10 can give a metal moments that are too large, or that the real one lacks, and can choose the wrong order."], "caution": "Some of these results are doubtful; see the notes after them.", "structure": {"cell": {"a": 6.587, "b": 6.569, "c": 9.041, "beta": 108.92}, "sites": [["K", "2e", 0.1743, 0.25, 0.4113], ["Ba", "2e", 0.2787, 0.25, 0.967], ["Cr", "2e", 0.6753, 0.25, 0.7756], ["S", "2e", 0.8302, 0.25, 0.0264], ["S", "2e", 0.8972, 0.25, 0.6527], ["S", "4f", 0.4721, 0.5048, 0.7209]], "relaxed_in": "r²SCAN+rVV10", "starting_structure": "a calculated one from the Alexandria database"}, "values": {"sites": {"K": {"Vzz_1e21_V_per_m2": -0.94, "asymmetry": 0.39, "Vzz_axis": "along b (towards a neighbouring S)", "isotope": "39K", "quadrupole_coupling_size_MHz": 1.37, "highest_NQR_line_MHz": 0.704}, "Ba": {"Vzz_1e21_V_per_m2": -4.94, "asymmetry": 0.51, "isotope": "137Ba", "quadrupole_coupling_size_MHz": 28.2, "highest_NQR_line_MHz": 14.7}, "Cr": {"Vzz_1e21_V_per_m2": 3.72, "asymmetry": 0.03, "isotope": "53Cr", "quadrupole_coupling_size_MHz": 13.5, "highest_NQR_line_MHz": 6.74}, "S1": {"Vzz_1e21_V_per_m2": 4.33, "asymmetry": 0.69, "isotope": "33S", "quadrupole_coupling_size_MHz": 7.26, "highest_NQR_line_MHz": 3.91}, "S2": {"Vzz_1e21_V_per_m2": -3.89, "asymmetry": 0.39, "isotope": "33S", "quadrupole_coupling_size_MHz": 6.52, "highest_NQR_line_MHz": 3.34}, "S3": {"Vzz_1e21_V_per_m2": 2.94, "asymmetry": 0.82, "isotope": "33S", "quadrupole_coupling_size_MHz": 4.93, "highest_NQR_line_MHz": 2.72}}}, "ground_state": {"method": "r²SCAN+rVV10", "program": "dft", "energy_above_hull_meV_per_atom": 95, "magnetic_order": "ferromagnetic"}, "notes_on_the_results": {"notes": ["At Ba, Cr, S1, S2 and S3, a coarser mesh of k-points may change the gradient by up to a quarter, or by 0.04 × 10²¹ V/m² where it is small.", "Where the asymmetry is near 1, Vzz's sign and axis say little."]}, "run_times": {"this_property": ["r²SCAN+rVV10 single point with electric field gradients, 2 runs (14 atoms, spin-polarised): 69 s (240 k-points) and 2.2 min (490 k-points) on 16 vCPUs (Intel Xeon)."]}}